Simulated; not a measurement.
{"formula": "MgZnGa2", "space_group": "Cmcm", "property": "plasma frequency and Fermi velocity", "method": {"name": "r²SCAN", "program": "The DFT code and BoltzTraP2 26.3.1", "known_error": "In our tests on 28 metals, its plasma frequencies missed the measured ones by 13% in the median and were mostly too high, most of all in the magnets Fe and FeSn, at 1.7 and 2.6 times the measured."}, "notes": ["BoltzTraP2 interpolated the bands from 261 irreducible k-points. The sums over the Fermi surface are at 300 K, without spin–orbit coupling. The plasma frequency is Drude's, unscreened. All electrons are taken to have one mean free path λ, which isn't calculated. Correlations that make electrons heavier are left out."], "values": {"plasma_frequency_eV": 6.78, "rms_fermi_velocity_1e5_m_per_s": 10.6, "resistivity_times_mean_free_path_1e-16_ohm_m2": 11.9, "lowest_plasma_frequency_eV": 5.8, "highest_plasma_frequency_eV": 7.7, "resistivity_times_mean_free_path_along_best_axis_1e-16_ohm_m2": 9.21, "resistivity_times_mean_free_path_along_worst_axis_1e-16_ohm_m2": 16.1}, "structure": {"cell": {"a": 4.14, "b": 10.229, "c": 6.619}, "sites": [["Mg", "4c", 0, 0.0661, 0.25], ["Zn", "4c", 0, 0.7816, 0.25], ["Ga", "8f", 0, 0.3761, 0.0512]], "relaxed_in": "r²SCAN", "starting_structure": "a calculated one from the Alexandria database"}, "ground_state": {"method": "r²SCAN", "program": "dft", "energy_above_hull_meV_per_atom": 56, "magnetic_order": "none"}, "notes_on_the_results": {"notes": ["The plasma frequency is 7.70 eV along b, 6.72 along a and 5.80 along c, with a root mean square of 6.78. On their own k-mesh, these sums have 0.28 states per eV and atom at the Fermi level.", "The resistivity times λ is 9.21 × 10⁻¹⁶ Ω m² along b, 12.2 along a and 16.1 along c, with a harmonic mean of 11.9.", "The remaining notes are on the crystal's structure and ground state.", "Another structure of this formula, one from Alexandria in space group Pnma, lies 20 meV per atom below the crystal."]}, "run_times": {"this_property": ["r²SCAN single point with band energies (8 atoms, 320 k-points, bands at 102 k-points): 23 s on 4 vCPUs (Intel Xeon).", "r²SCAN single point with band energies, 2 runs (8 atoms, 320 k-points): 13 s (bands at 320 k-points) and 14 s (bands at 261 k-points) on 16 vCPUs (Intel Xeon).", "BoltzTraP2, band interpolation and Boltzmann transport, 2 runs (8 atoms, 6 bands): 12 s (261 irreducible k-points) and 14 s (102 irreducible k-points) on 4 vCPUs (AMD EPYC).", "Together these used 10 vCPU-minutes."]}}